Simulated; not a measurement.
{"formula": "V3Rh", "space_group": "Pm-3n", "property": "shifts of the vibrations at Γ with pressure", "method": {"name": "harmonic modes at Γ, from force constants by perturbation theory in r²SCAN, in cells with 2% less and more volume, with the shape and atoms relaxed", "program": "The DFT code, with our own scripts for the modes and their slopes", "known_error": "In our only test on a metal, Sb, the slope was nearly twice the measured one, while in 14 insulators without moments, half of 62 measured slopes, all under 10 cm⁻¹ per GPa, were met within 0.4."}, "notes": ["A Grüneisen parameter is −d ln ν/d ln V, and a slope is that times the frequency over the bulk modulus, both at zero pressure and 0 K.", "In our tests, two codes' Grüneisen parameters differed by up to 0.15 for lines above 170 cm⁻¹, and mostly by up to 0.4 for those from 90 to 150, and none under 90 was compared. For a line near 90 cm⁻¹ that pressure softens fast, they were −5.9 and −4.4.", "The k-points can move a metal's low modes far: in our tests a denser mesh raised one by half in one metal, and made a large imaginary one real in another."], "caution": "Some of these results are doubtful; see the notes after them.", "values": {"highest_mode_slope_cm-1_per_GPa": 2.5, "highest_mode_gruneisen_parameter": 1.7, "least_gruneisen_parameter_of_modes_from_50_cm-1": 0.9, "modes": [{"frequency_cm-1": 155, "symmetry": "T1u", "allowed_in": "infrared", "gruneisen_parameter": 1.5, "slope_cm-1_per_GPa": 1.0, "kinetic_energy_and_motion": "V 97%"}, {"frequency_cm-1": 161, "symmetry": "T2u", "allowed_in": "neither Raman nor infrared", "gruneisen_parameter": 0.9, "slope_cm-1_per_GPa": 0.6, "kinetic_energy_and_motion": "Rh 82%, V 18%"}, {"frequency_cm-1": 229, "symmetry": "T1u", "allowed_in": "infrared", "gruneisen_parameter": 2.09, "slope_cm-1_per_GPa": 2.1, "kinetic_energy_and_motion": "Rh 57%, V 43%"}, {"frequency_cm-1": 239, "symmetry": "T1g", "allowed_in": "neither Raman nor infrared", "gruneisen_parameter": 1.09, "slope_cm-1_per_GPa": 1.1, "kinetic_energy_and_motion": "V 100%"}, {"frequency_cm-1": 287, "symmetry": "T2g", "allowed_in": "Raman", "gruneisen_parameter": 1.27, "slope_cm-1_per_GPa": 1.6, "kinetic_energy_and_motion": "V 100%"}, {"frequency_cm-1": 287, "symmetry": "T2u", "allowed_in": "neither Raman nor infrared", "gruneisen_parameter": 2.14, "slope_cm-1_per_GPa": 2.6, "kinetic_energy_and_motion": "V 82%, Rh 18%"}, {"frequency_cm-1": 326, "symmetry": "Eg", "allowed_in": "Raman", "gruneisen_parameter": 1.8, "slope_cm-1_per_GPa": 2.5, "kinetic_energy_and_motion": "V 100%"}, {"frequency_cm-1": 343, "symmetry": "A2g", "allowed_in": "neither Raman nor infrared", "gruneisen_parameter": 1.7, "slope_cm-1_per_GPa": 2.5, "kinetic_energy_and_motion": "V 100%"}], "bulk_modulus_GPa": 233}, "structure": {"cell": {"a": 4.747}, "sites": [["V", "6c", 0.25, 0, 0.5], ["Rh", "2a", 0, 0, 0]], "relaxed_in": "r²SCAN", "starting_structure": "a measured one from the Crystallography Open Database"}, "ground_state": {"method": "r²SCAN", "program": "dft", "energy_above_hull_meV_per_atom": 0, "magnetic_order": "none"}, "notes_on_the_results": {"notes": ["If it's really a metal, free electrons largely hide the infrared lines.", "A separate calculation of its harmonic spectrum, by frozen waves, found no imaginary mode at its own wavevectors."]}, "run_times": {"this_property": ["r²SCAN relaxation in a fixed cell, 3 runs (8 atoms, 864 k-points, 1 step): 15 to 16 s each on 4 vCPUs (Intel Xeon), summing to 46 s.", "r²SCAN DFPT Γ-point phonons with their ground state, 3 runs (8 atoms, 864 k-points): 3.2 to 4.6 min each on 16 vCPUs, summing to 11 min.", "Together these used 3.0 vCPU-hours."]}}